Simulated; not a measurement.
{"subject": "A step of wet etching: the Si–O bond of Si(OSiH₃)₂(OH)–OSiH₃, attacked in water by two HF, with 3 further water molecules", "context": "The cluster is a free molecule that stands for one site of SiO₂, with no lattice to hold it. The etchant is met in concentrated HF. Clusters and etchants are crossed systematically, so this needn't be a workable etch, and one step's rate isn't a film's etch rate.", "cluster_smiles": "O[Si:1](O[SiH3])(O[SiH3])[O:2][SiH3]", "etchant_smiles": "[FH:3].F", "numbered_atoms": "1 is the centre, 2 leaves it, and 3 or an atom like it attacks. Protons on N, O, S and halogens are free to move, so the names are of the starting forms.", "total_charge": 0, "method": {"search": "A learned potential (OrbMol-v2), with a correction for the solvent that we fitted to DFT, searched at random for the complexes, intermediates and saddles, with protons passing directly or by way of the other molecules. It kept only paths on which the named etchant breaks the named bond, though a water may bind the centre too, and which leave the cluster's other bonds whole. So an attack by another of the molecules, on another bond or on a capping group may be faster. Most of that search ran on a quicker network that we taught to copy the potential, which then refined the lowest. All structures are closed shells, so no path by way of radicals, or of the solid's own electrons and holes, was searched.", "structures_and_vibrations": "B3LYP-D4 in PySCF, in a C-PCM continuum of water with SMD's radii (but at least 2 Å for metals), then converged the lowest candidates, followed each saddle downhill to both its ends by relaxations in short steps, and gave the vibrations, by differences of its forces. Its basis is def2-SVP on H to F, and def2-TZVP on heavier atoms without the main groups' f functions, with diffuse functions on N, chalcogens and halogens. Every structure, vibration and energy here is from DFT or beyond. ", "energies": "Final energies are single points by PySCF, in the def2-TZVPD basis with density fitting, in SMD's continuum of water at 25 °C, with SMD18's radii for Br and I and at least 2 Å for each metal. Elements past Kr have def2's scalar-relativistic core potentials, and there is no other relativity, no spin–orbit coupling and no counterpoise correction. The second continuum is C-PCM, with 1.2 times the van der Waals radii (1.32 Å for H, and at least 2.4 Å for metals) and no surface tensions. The values in a vacuum are on the same structures. There most ions with two or more negative charges don't bind their last electrons, which only the basis holds in. CCSD(T) is a composite estimate of its basis limit in a vacuum, with ωB97M-V's solvation energy added: Hartree–Fock in quadruple zeta, MP2's correlation extrapolated from triple and quadruple zeta (both by PySCF), and Psi4's DLPNO-CCSD(T) less its local MP2 in triple zeta, with its normal cut-offs, but for a tight one on pairs and looser ones on triples. The bases are jun-cc-pV(n+d)Z for H, B to F and Al to Cl, cc-pwCVnZ for the d block, and aug-cc-pwCVnZ less its highest diffuse shell for the heavier p block, with core potentials from Cu on. The d block's outer cores and the heavier p block's d shells are correlated, and other cores are frozen. On 14 small reactions of ours, the local approximation was 0.014 eV (0.6% of their mean size) from canonical CCSD(T) on average, and at most 0.04 eV (3%), and bound every complex a little too weakly.", "charges_and_bond_orders": "Charges, Wiberg's bond orders (both in intrinsic atomic orbitals) and frontier levels are ωB97M-V's in SMD. Atoms are numbered by their lines in that point's own structure, and angles are in degrees.", "free_energies": "A free energy adds to each method's energy the zero-point and thermal terms of a rigid rotor and harmonic oscillator, with Grimme's free-rotor entropy for soft modes, at 1 mol/L. Each state is the lowest arrangement that was found for it, with no symmetry number or entropy of conformers, so values are for one bond. Changes of conformer and of hydrogen bonds, the moves of protons away from an intermediate's centre or within the reactants' and products' complexes, and a metal's uptake of water are all taken to be fast.", "barriers_and_rates": "The barrier is the largest rise in free energy along the path, from the separate reactants, their complex, or any intermediate that is reached before that rise's top. B3LYP-D4, with estimated thermal terms, judges which minima off the path are so reached. But where such a minimum seemed deep enough to raise the barrier, and its way in lay within about 30 kJ/mol of that top, ωB97M-V at 25 °C settles it for all methods. Every method's barrier is along the path that is lowest by ωB97M-V, which needn't be its own lowest. Rates are Eyring's, with no tunnelling or recrossing. The continuum is that of pure water at 25 °C at every temperature, which is a rough stand-in for a hot or concentrated bath, and its own entropy is counted in the energy. Bringing molecules together costs a gas's entropy here, so a barrier from the separate reactants probably grows too fast with temperature, by roughly 15 kJ/mol in 100 K, and these rates give no reliable activation energy."}, "known_errors": "These calculations missed their check against measurements, in every method. On 31 measured rates of molecules in water, ωB97M-V's barriers are 13 kJ/mol (17%) off on average, which is over a hundredfold in rate. It orders 49 of 53 clearly different pairs of molecules' rates rightly, but its differences are about as far off as the measured ones are large. Against 19 etch rates of Si, Ge and their compounds, each taken as one site's barrier, it's 27 kJ/mol (30%) off, and orders only 16 of 21 clear pairs rightly, so it doesn't predict selectivities. Its 22 activation energies are 30 kJ/mol (51%) too low on average. No molecule tested an oxidation, fluoride's attack on Si, or any bond of Si or Ge but Si–O, and nothing tested HfO₂, ZrO₂, a low-k film or any III–V compound but AlN. For Si–O bonds, ωB97M-V's barriers are 13 kJ/mol (19%) too high on average for four methylsiloxanes with H₃O⁺ and OH⁻, but 30 (30%) too low against six etch rates of silica. In our own tests, three new searches in place of the one, with an earlier and less thorough way of following them up, moved 102 barriers by 4 kJ/mol (6%) on average, 13 of them by over 10, and by at most 26. Converging and vibrating the structures again in a triple-zeta basis on every atom moved 21 smaller cases' barriers by 1.2 kJ/mol (1.4%) on average, and by at most 4. The forces leave out the grid's response. Adding it, on a finer grid, moved 34 structures' free energies by 0.3 kJ/mol on average (0.4% of a typical barrier), and by at most 3.", "separate_reactants": {"about": "The zero of every level is the cluster alone at 1 mol/L, and the etchant together with its waters at 1 mol/L, each in the continuum. That leaves out the coming together of HF and HF from a dilute bath, whose free energy is +4 kJ/mol by ωB97M-V at 1 mol/L, from three waters round each.", "cluster": {"centre": "Si2", "centre's_charge": 1.96, "centre's_neighbours": [{"atoms": "Si2–O7", "group": "O(Si), which leaves", "length_ang": 1.622, "bond_order": 0.72, "charge": -1.02, "hydrogen_bonds_accepted": 0}, {"atoms": "Si2–O1", "group": "OH", "length_ang": 1.63, "bond_order": 0.76, "charge": -0.91, "hydrogen_bonds_accepted": 0, "angle_from_the_leaving_atom": 111}, {"atoms": "Si2–O3", "group": "O(Si)", "length_ang": 1.622, "bond_order": 0.72, "charge": -1.02, "hydrogen_bonds_accepted": 0, "angle_from_the_leaving_atom": 109}, {"atoms": "Si2–O5", "group": "O(Si)", "length_ang": 1.616, "bond_order": 0.73, "charge": -1.02, "hydrogen_bonds_accepted": 0, "angle_from_the_leaving_atom": 110}], "highest_filled_eV": -11.045, "lowest_empty_eV": 0.694}, "etchant_with_its_waters": {"molecules": "2 HF + 3 H₂O", "highest_filled_eV": -11.835}}, "mechanism": "associative: the centre takes a new group, and the bond breaks afterwards", "lowest_path_found": [{"point": "the reactants' complex", "molecules": "Si₄H₁₀O₄ + HF₂⁻ + H₃O⁺ + 2 H₂O", "free_energy_at_25_C_kJ_per_mol": {"ωB97M-V": 32.0, "PBE0-D3(BJ)": 25.5, "r²SCAN-D4": 23.4, "LC-ωPBE-D3(BJ)": 30.1, "ωB97M-V in C-PCM": 37.0}, "energy_without_thermal_terms_by_ωB97M-V_kJ_per_mol": -32.1, "centre": "Si2", "centre's_charge": 1.95, "centre's_neighbours": [{"atoms": "Si2–O7", "group": "O(Si), which leaves", "length_ang": 1.618, "bond_order": 0.73, "charge": -1.01, "hydrogen_bonds_accepted": 0}, {"atoms": "Si2–O1", "group": "OH", "length_ang": 1.627, "bond_order": 0.76, "charge": -0.9, "hydrogen_bonds_accepted": 1, "angle_from_the_leaving_atom": 111}, {"atoms": "Si2–O3", "group": "O(Si)", "length_ang": 1.641, "bond_order": 0.69, "charge": -1.01, "hydrogen_bonds_accepted": 1, "angle_from_the_leaving_atom": 108}, {"atoms": "Si2–O5", "group": "O(Si)", "length_ang": 1.607, "bond_order": 0.75, "charge": -1.01, "hydrogen_bonds_accepted": 0, "angle_from_the_leaving_atom": 110}]}, {"point": "saddle 1", "what": "Between the two ends of its descents, Si2–F10 forms.", "unstable_mode_per_cm": "129i", "that_mode_mostly_changes": ["Si2–F10"], "free_energy_at_25_C_kJ_per_mol": {"ωB97M-V": 63.4, "PBE0-D3(BJ)": 69.5, "r²SCAN-D4": 58.0, "LC-ωPBE-D3(BJ)": 69.4, "ωB97M-V in C-PCM": 72.2}, "energy_without_thermal_terms_by_ωB97M-V_kJ_per_mol": -14.3, "centre": "Si2", "centre's_charge": 1.9, "centre's_neighbours": [{"atoms": "Si2–O7", "group": "O(Si), which leaves", "length_ang": 1.695, "bond_order": 0.6, "charge": -1.01, "hydrogen_bonds_accepted": 1}, {"atoms": "Si2–O1", "group": "OH", "length_ang": 1.672, "bond_order": 0.69, "charge": -0.85, "hydrogen_bonds_accepted": 1, "angle_from_the_leaving_atom": 95}, {"atoms": "Si2–O3", "group": "O(Si)", "length_ang": 1.63, "bond_order": 0.71, "charge": -1.01, "hydrogen_bonds_accepted": 0, "angle_from_the_leaving_atom": 98}, {"atoms": "Si2–O5", "group": "O(Si)", "length_ang": 1.635, "bond_order": 0.72, "charge": -1.0, "hydrogen_bonds_accepted": 0, "angle_from_the_leaving_atom": 98}, {"atoms": "Si2–F10", "group": "F", "length_ang": 2.084, "bond_order": 0.26, "charge": -0.59, "hydrogen_bonds_accepted": 1, "angle_from_the_leaving_atom": 176}]}, {"point": "intermediate 1", "what": "an adduct", "molecules": "Si₄H₁₀O₄F⁻ + HF + H₃O⁺ + 2 H₂O", "free_energy_at_25_C_kJ_per_mol": {"ωB97M-V": 53.0, "PBE0-D3(BJ)": 54.1, "r²SCAN-D4": 43.2, "LC-ωPBE-D3(BJ)": 54.8, "ωB97M-V in C-PCM": 63.0}, "energy_without_thermal_terms_by_ωB97M-V_kJ_per_mol": -28.4, "centre": "Si2", "centre's_charge": 1.9, "centre's_neighbours": [{"atoms": "Si2–O7", "group": "O(Si), which leaves", "length_ang": 1.77, "bond_order": 0.52, "charge": -0.98, "hydrogen_bonds_accepted": 1}, {"atoms": "Si2–O1", "group": "OH", "length_ang": 1.682, "bond_order": 0.68, "charge": -0.85, "hydrogen_bonds_accepted": 1, "angle_from_the_leaving_atom": 89}, {"atoms": "Si2–O3", "group": "O(Si)", "length_ang": 1.68, "bond_order": 0.65, "charge": -1.0, "hydrogen_bonds_accepted": 1, "angle_from_the_leaving_atom": 92}, {"atoms": "Si2–O5", "group": "O(Si)", "length_ang": 1.665, "bond_order": 0.67, "charge": -1.0, "hydrogen_bonds_accepted": 0, "angle_from_the_leaving_atom": 90}, {"atoms": "Si2–F9", "group": "F", "length_ang": 1.746, "bond_order": 0.47, "charge": -0.63, "hydrogen_bonds_accepted": 0, "angle_from_the_leaving_atom": 178}]}, {"point": "saddle 2", "what": "Between the two ends of its descents, H31 moves from O13 to O7.", "unstable_mode_per_cm": "515i", "that_mode_mostly_changes": ["O13–H31", "O7–H31"], "free_energy_at_25_C_kJ_per_mol": {"ωB97M-V": 50.0, "PBE0-D3(BJ)": 52.1, "r²SCAN-D4": 42.8, "LC-ωPBE-D3(BJ)": 50.8, "ωB97M-V in C-PCM": 54.8}, "energy_without_thermal_terms_by_ωB97M-V_kJ_per_mol": -23.5, "note": "By ωB97M-V, with the thermal terms, it lies under a neighbouring minimum, and so is no barrier from that side.", "centre": "Si2", "centre's_charge": 1.91, "centre's_neighbours": [{"atoms": "Si2–O7", "group": "OH(Si), which leaves", "length_ang": 1.854, "bond_order": 0.43, "charge": -0.9, "hydrogen_bonds_accepted": 0}, {"atoms": "Si2–O1", "group": "OH", "length_ang": 1.673, "bond_order": 0.7, "charge": -0.86, "hydrogen_bonds_accepted": 1, "angle_from_the_leaving_atom": 87}, {"atoms": "Si2–O3", "group": "O(Si)", "length_ang": 1.663, "bond_order": 0.67, "charge": -1.01, "hydrogen_bonds_accepted": 1, "angle_from_the_leaving_atom": 90}, {"atoms": "Si2–O5", "group": "O(Si)", "length_ang": 1.655, "bond_order": 0.68, "charge": -1.0, "hydrogen_bonds_accepted": 0, "angle_from_the_leaving_atom": 87}, {"atoms": "Si2–F9", "group": "F", "length_ang": 1.704, "bond_order": 0.51, "charge": -0.63, "hydrogen_bonds_accepted": 0, "angle_from_the_leaving_atom": 177}], "other_changing_bonds": [{"atoms": "O7–H31", "length_ang": 1.193, "bond_order": 0.43}, {"atoms": "O13–H31", "length_ang": 1.225, "bond_order": 0.4}]}, {"point": "intermediate 2", "what": "an adduct", "molecules": "Si₄H₁₁O₄F + HF + 3 H₂O", "free_energy_at_25_C_kJ_per_mol": {"ωB97M-V": 46.4, "PBE0-D3(BJ)": 51.9, "r²SCAN-D4": 45.2, "LC-ωPBE-D3(BJ)": 50.6, "ωB97M-V in C-PCM": 51.9}, "energy_without_thermal_terms_by_ωB97M-V_kJ_per_mol": -29.6, "centre": "Si2", "centre's_charge": 1.93, "centre's_neighbours": [{"atoms": "Si2–O7", "group": "OH(Si), which leaves", "length_ang": 2.014, "bond_order": 0.32, "charge": -0.85, "hydrogen_bonds_accepted": 0}, {"atoms": "Si2–O1", "group": "OH", "length_ang": 1.658, "bond_order": 0.72, "charge": -0.86, "hydrogen_bonds_accepted": 1, "angle_from_the_leaving_atom": 87}, {"atoms": "Si2–O3", "group": "O(Si)", "length_ang": 1.64, "bond_order": 0.69, "charge": -1.0, "hydrogen_bonds_accepted": 0, "angle_from_the_leaving_atom": 83}, {"atoms": "Si2–O5", "group": "O(Si)", "length_ang": 1.651, "bond_order": 0.69, "charge": -1.0, "hydrogen_bonds_accepted": 1, "angle_from_the_leaving_atom": 87}, {"atoms": "Si2–F9", "group": "F", "length_ang": 1.667, "bond_order": 0.54, "charge": -0.62, "hydrogen_bonds_accepted": 0, "angle_from_the_leaving_atom": 178}]}, {"point": "saddle 3", "what": "Between the two ends of its descents, Si2–O7 breaks.", "unstable_mode_per_cm": "101i", "that_mode_mostly_changes": ["Si2–O7"], "free_energy_at_25_C_kJ_per_mol": {"ωB97M-V": 44.8, "PBE0-D3(BJ)": 52.8, "r²SCAN-D4": 45.4, "LC-ωPBE-D3(BJ)": 51.6, "ωB97M-V in C-PCM": 48.6}, "energy_without_thermal_terms_by_ωB97M-V_kJ_per_mol": -28.4, "note": "By ωB97M-V, with the thermal terms, it lies under a neighbouring minimum, and so is no barrier from that side.", "centre": "Si2", "centre's_charge": 1.94, "centre's_neighbours": [{"atoms": "Si2–O7", "group": "OH(Si), which leaves", "length_ang": 2.216, "bond_order": 0.22, "charge": -0.86, "hydrogen_bonds_accepted": 0}, {"atoms": "Si2–O1", "group": "OH", "length_ang": 1.647, "bond_order": 0.74, "charge": -0.87, "hydrogen_bonds_accepted": 1, "angle_from_the_leaving_atom": 84}, {"atoms": "Si2–O3", "group": "O(Si)", "length_ang": 1.625, "bond_order": 0.71, "charge": -1.01, "hydrogen_bonds_accepted": 0, "angle_from_the_leaving_atom": 81}, {"atoms": "Si2–O5", "group": "O(Si)", "length_ang": 1.622, "bond_order": 0.73, "charge": -1.01, "hydrogen_bonds_accepted": 0, "angle_from_the_leaving_atom": 85}, {"atoms": "Si2–F9", "group": "F", "length_ang": 1.66, "bond_order": 0.55, "charge": -0.59, "hydrogen_bonds_accepted": 1, "angle_from_the_leaving_atom": 178}]}, {"point": "the products' complex", "molecules": "Si₃H₇O₃F + SiH₄O + HF + 3 H₂O", "free_energy_at_25_C_kJ_per_mol": {"ωB97M-V": 23.2, "PBE0-D3(BJ)": 24.3, "r²SCAN-D4": 18.6, "LC-ωPBE-D3(BJ)": 28.4, "ωB97M-V in C-PCM": 26.0}, "energy_without_thermal_terms_by_ωB97M-V_kJ_per_mol": -47.5, "centre": "Si2", "centre's_charge": 2.0, "centre's_neighbours": [{"atoms": "Si2–O7", "group": "OH(Si), which leaves", "length_ang": 3.587, "bond_order": 0, "charge": -0.89, "hydrogen_bonds_accepted": 1}, {"atoms": "Si2–O1", "group": "OH", "length_ang": 1.622, "bond_order": 0.77, "charge": -0.91, "hydrogen_bonds_accepted": 1}, {"atoms": "Si2–O3", "group": "O(Si)", "length_ang": 1.598, "bond_order": 0.76, "charge": -1.01, "hydrogen_bonds_accepted": 0}, {"atoms": "Si2–O5", "group": "O(Si)", "length_ang": 1.608, "bond_order": 0.75, "charge": -1.01, "hydrogen_bonds_accepted": 0}, {"atoms": "Si2–F9", "group": "F", "length_ang": 1.609, "bond_order": 0.63, "charge": -0.58, "hydrogen_bonds_accepted": 0}]}], "barrier": {"at_25_C_kJ_per_mol": {"ωB97M-V": 63.4, "PBE0-D3(BJ)": 69.5, "r²SCAN-D4": 58.0, "LC-ωPBE-D3(BJ)": 69.4, "ωB97M-V in C-PCM": 72.2}, "range_over_the_methods_kJ_per_mol": 14.2, "that_range_as_percent_of_ωB97M-V's_barrier": 22, "by_ωB97M-V_it_runs": "from the separate reactants to saddle 1", "its_parts_by_ωB97M-V_kJ_per_mol": {"energy_in_a_vacuum": -16.3, "the_continuum": 2.0, "zero_point_energy": 14.9, "thermal_enthalpy": -3.9, "minus_T_times_entropy": 66.7}, "the_same_rise_by_the_structures'_B3LYP-D4_kJ_per_mol": 70.5}, "rates": [{"celsius": 25, "barrier_by_ωB97M-V_kJ_per_mol": 63.4, "log10_of_the_rate_per_second_with_1_mol_per_L_of_etchant_with_its_parts_together": {"ωB97M-V": 1.7, "PBE0-D3(BJ)": 0.6, "r²SCAN-D4": 2.6, "LC-ωPBE-D3(BJ)": 0.6, "ωB97M-V in C-PCM": 0.1}}, {"celsius": 80, "barrier_by_ωB97M-V_kJ_per_mol": 75.4, "log10_of_the_rate_per_second_with_1_mol_per_L_of_etchant_with_its_parts_together": {"ωB97M-V": 1.7, "PBE0-D3(BJ)": 0.8, "r²SCAN-D4": 2.5, "LC-ωPBE-D3(BJ)": 0.8, "ωB97M-V in C-PCM": 0.4}}], "net_reaction": {"about": "That bond's reaction with the neutral reagent, between separate molecules in the continuum with no explicit water, each at 1 mol/L but for water, which is pure. Against eight measured equilibria, ωB97M-V's net reactions are 28 kJ/mol (109%) too favourable for the four in which HF replaces a borate's OH, and 6 (47%) off on average for the rest. Against the NBS tables (Wagman et al., J. Phys. Chem. Ref. Data 11, Suppl. 2, 1982), ωB97M-V in SMD hydrates a lone HF 14 kJ/mol (43%) too weakly, and a water 4 kJ/mol (16%) too strongly, which by itself makes the side with HF too high.", "smiles": "F + O[Si](O[SiH3])(O[SiH3])O[SiH3] >> O[SiH3] + O[Si](F)(O[SiH3])O[SiH3]", "free_energy_at_25_C_kJ_per_mol": {"ωB97M-V": -27.0, "PBE0-D3(BJ)": -24.5, "r²SCAN-D4": -29.9, "LC-ωPBE-D3(BJ)": -22.6, "CCSD(T)": -26.2, "ωB97M-V in C-PCM": -24.2}, "energy_without_thermal_terms_by_ωB97M-V_kJ_per_mol": -20.9}, "other_saddles_or_held_points": {"about": "These are the structures' own B3LYP-D4 energies, with no thermal terms, above the reactants' complex. None is on the paths above.", "list": [{"between": ["intermediate 1", "an adduct"], "is_a_saddle": true, "energy_kJ_per_mol": 34.8, "changing_bonds_ang": ["O–H 1.23", "F–H 1.21", "F–H 1.50", "O–H 1.15", "O–H 1.19"]}, {"between": ["the products' complex", "intermediate 1"], "is_a_saddle": true, "energy_kJ_per_mol": 35.9, "changing_bonds_ang": ["Si–O 1.87", "O–H 1.25", "O–H 1.17"]}, {"between": ["intermediate 1", "an adduct"], "is_a_saddle": true, "energy_kJ_per_mol": 41.8, "changing_bonds_ang": ["O–H 1.33", "F–H 1.18", "O–H 1.10", "O–H 1.17"]}, {"between": ["the reactants' complex", "an adduct"], "is_a_saddle": true, "energy_kJ_per_mol": 52.5, "changing_bonds_ang": ["O–H 1.40", "Si–F 2.15", "F–H 1.02", "F–H 1.30", "O–H 1.49", "O–H 1.09", "O–H 1.04"]}]}, "starts_in_the_search": 9992, "series": ["Si–OSiH₃, with OH or OSiH₃ on the centre, in which what changes is the number of OSiH₃ groups on the centre", "Si(OSiH₃)₂R–OSiH₃, in which what changes is the group R on the centre", "Si(OH)–OSiH₃, with OSiH₃ or NHSiH₃ on the centre, in which what changes is the number of NHSiH₃ groups on the centre", "M(OSiH₃)₂(OH)–OSiH₃, in which what changes is the element M", "Si(OSiH₃)₂(OH)–OSiH₃ with each etchant"], "structures_ang": {"the separate cluster": ["O -2.136 1.673 -0.412", "Si -0.853 0.694 -0.181", "O -0.679 -0.334 -1.424", "Si -0.400 -1.881 -1.924", "O -1.164 -0.119 1.180", "Si -0.639 -0.753 2.608", "O 0.509 1.562 -0.025", "Si 2.131 1.660 -0.311", "H -2.162 2.243 -1.194", "H -0.120 -2.741 -0.749", "H 0.766 -1.879 -2.837", "H -1.598 -2.378 -2.639", "H -0.802 -2.225 2.562", "H 0.788 -0.408 2.813", "H -1.459 -0.191 3.706", "H 2.403 2.894 -1.083", "H 2.575 0.473 -1.080", "H 2.839 1.712 0.989"], "the reactants' complex": ["O 0.572 1.432 0.257", "Si 1.049 -0.027 -0.281", "O 0.408 -1.205 0.665", "Si 0.973 -2.308 1.782", "O 0.532 -0.204 -1.793", "Si -0.447 -0.102 -3.110", "O 2.659 -0.179 -0.225", "Si 4.087 -0.525 -0.974", "F -2.086 1.333 3.078", "F 0.155 1.721 2.802", "O -1.780 2.414 -0.751", "O -2.380 -1.462 0.204", "O -3.107 0.916 0.850", "H 0.462 1.571 1.238", "H 1.902 -3.251 1.119", "H 1.673 -1.592 2.873", "H -0.210 -3.024 2.303", "H 0.073 -1.033 -4.137", "H -0.432 1.284 -3.633", "H -1.828 -0.487 -2.735", "H 4.591 -1.821 -0.465", "H 5.053 0.551 -0.657", "H 3.876 -0.605 -2.439", "H -2.707 1.085 1.781", "H -0.914 1.537 2.950", "H -1.892 3.366 -0.605", "H -0.868 2.198 -0.443", "H -1.405 -1.454 0.306", "H -2.539 -1.646 -0.736", "H -2.628 1.553 0.200", "H -2.844 -0.038 0.576"], "saddle 1": ["O 0.406 0.852 1.461", "Si -0.092 -0.500 0.613", "O -0.412 -0.288 -0.971", "Si -1.405 -0.522 -2.253", "O -0.772 -1.755 1.410", "Si -2.230 -2.187 2.054", "O 1.466 -1.144 0.447", "Si 2.175 -2.481 1.101", "F -2.392 2.254 -0.429", "F -1.957 0.384 0.908", "O 1.811 2.462 -0.083", "O 2.999 0.484 -1.182", "O -0.109 3.280 -1.533", "H 1.331 1.913 0.614", "H -0.989 -1.751 -2.972", "H -1.281 0.640 -3.163", "H -2.814 -0.673 -1.819", "H -2.051 -3.564 2.574", "H -2.611 -1.299 3.176", "H -3.293 -2.200 1.024", "H 1.543 -3.726 0.599", "H 3.598 -2.460 0.685", "H 2.099 -2.462 2.582", "H -0.327 1.389 1.801", "H -2.218 1.436 0.159", "H 1.058 2.832 -0.693", "H 2.494 -0.202 -0.682", "H 2.775 0.344 -2.115", "H 2.345 1.762 -0.620", "H -0.201 4.246 -1.549", "H -0.946 2.939 -1.144"], "intermediate 1": ["O 1.416 0.801 0.312", "Si 0.130 -0.138 0.854", "O 0.089 -1.756 0.404", "Si 0.179 -3.119 1.348", "O -1.082 0.457 1.829", "Si -1.328 0.672 3.442", "O -0.795 0.357 -0.572", "Si -2.227 1.190 -0.551", "F 1.062 -0.555 2.271", "F 1.494 1.872 -3.461", "O 1.319 -2.272 -2.078", "O 1.428 2.844 -1.315", "O 0.086 -0.184 -2.872", "H 2.194 0.783 0.889", "H -0.680 -2.984 2.547", "H 1.574 -3.409 1.753", "H -0.317 -4.235 0.508", "H -1.343 -0.623 4.165", "H -0.291 1.553 4.032", "H -2.653 1.321 3.587", "H -3.332 0.414 0.059", "H -2.106 2.509 0.112", "H -2.558 1.421 -1.981", "H 1.380 2.077 -0.662", "H 0.671 0.578 -3.169", "H 2.280 -2.181 -1.982", "H 0.954 -2.156 -1.172", "H 1.460 2.352 -2.477", "H 0.614 3.360 -1.197", "H 0.667 -1.011 -2.697", "H -0.287 0.063 -1.927"], "saddle 2": ["O 1.524 0.900 0.272", "Si 0.440 -0.099 1.064", "O 0.525 -1.730 0.748", "Si -0.590 -2.936 0.563", "O -0.806 0.480 1.987", "Si -1.088 0.800 3.580", "O -0.682 0.132 -0.394", "Si -2.176 0.887 -0.359", "F 1.480 -0.232 2.408", "F 0.892 1.716 -3.618", "O 2.220 -2.081 -1.596", "O 1.105 2.827 -1.512", "O 0.195 -0.614 -2.520", "H 2.349 1.054 0.757", "H -1.792 -2.641 1.380", "H 0.034 -4.199 1.017", "H -0.982 -3.066 -0.860", "H -0.936 -0.427 4.398", "H -0.166 1.848 4.080", "H -2.484 1.287 3.676", "H -3.159 0.112 0.426", "H -2.068 2.273 0.146", "H -2.606 0.920 -1.778", "H 1.217 2.117 -0.818", "H 0.492 0.186 -3.017", "H 3.097 -1.669 -1.628", "H 1.940 -2.010 -0.663", "H 0.969 2.227 -2.712", "H 0.299 3.315 -1.276", "H 1.012 -1.150 -2.302", "H -0.256 -0.229 -1.448"], "intermediate 2": ["O 1.453 0.740 -0.932", "Si 0.589 0.629 0.479", "O 1.305 0.205 1.893", "Si 1.866 0.931 3.266", "O -1.059 0.579 0.393", "Si -2.261 -0.434 0.923", "O 0.573 -1.363 0.185", "Si 1.327 -2.484 1.199", "F 0.659 2.276 0.724", "F -0.744 -0.264 -3.868", "O -2.013 2.623 -1.348", "O -0.361 -2.198 -2.029", "O -0.031 1.836 -2.997", "H 1.723 -0.094 -1.344", "H 2.989 1.843 2.946", "H 2.336 -0.151 4.159", "H 0.778 1.692 3.925", "H -2.539 -1.483 -0.082", "H -1.867 -1.058 2.207", "H -3.467 0.403 1.112", "H 0.672 -2.501 2.520", "H 1.131 -3.787 0.522", "H 2.769 -2.189 1.311", "H -1.737 2.023 -0.625", "H -1.237 -2.587 -1.876", "H -1.922 3.517 -0.985", "H -0.788 2.223 -2.477", "H 0.187 -1.700 -0.714", "H -0.508 -1.480 -2.689", "H 0.622 1.575 -2.305", "H -0.442 0.678 -3.495"], "saddle 3": ["O 1.365 0.523 -1.004", "Si 0.493 0.682 0.384", "O 1.227 0.433 1.812", "Si 1.826 1.240 3.123", "O -1.117 0.498 0.324", "Si -2.347 -0.473 0.840", "O 0.536 -1.534 0.371", "Si 1.256 -2.465 1.558", "F 0.513 2.342 0.356", "F -1.618 -0.555 -3.194", "O -1.188 3.447 -1.673", "O -0.353 -2.551 -1.840", "O -0.209 1.376 -3.130", "H 1.650 -0.373 -1.240", "H 2.944 2.120 2.708", "H 2.311 0.218 4.076", "H 0.755 2.053 3.748", "H -2.574 -1.578 -0.117", "H -2.037 -1.023 2.180", "H -3.561 0.372 0.916", "H 0.578 -2.244 2.853", "H 1.098 -3.880 1.144", "H 2.695 -2.139 1.670", "H -0.689 3.233 -0.863", "H -0.808 -1.841 -2.348", "H -2.120 3.365 -1.419", "H -0.660 2.148 -2.693", "H 0.199 -1.972 -0.480", "H 0.371 -2.850 -2.411", "H 0.491 1.121 -2.486", "H -1.027 0.307 -3.166"], "the products' complex": ["O 1.463 0.816 0.832", "Si 0.976 -0.557 1.546", "O 0.979 -1.807 0.549", "Si 1.438 -3.084 -0.378", "O -0.462 -0.408 2.249", "Si -1.537 0.388 3.218", "O -1.453 -0.082 -1.050", "Si -2.595 -1.117 -0.440", "F 2.068 -0.861 2.688", "F 0.558 -0.801 -2.621", "O -0.490 2.279 -0.173", "O 1.081 3.071 -2.305", "O 2.236 0.692 -1.849", "H 0.752 1.454 0.527", "H 1.862 -4.187 0.518", "H 2.572 -2.693 -1.246", "H 0.284 -3.521 -1.192", "H -2.030 1.594 2.516", "H -2.658 -0.534 3.502", "H -0.863 0.778 4.479", "H -3.312 -0.356 0.606", "H -3.551 -1.524 -1.501", "H -1.979 -2.334 0.137", "H 1.619 3.852 -2.102", "H 2.158 0.667 -0.868", "H -1.086 2.757 0.425", "H -0.992 1.489 -0.497", "H 1.327 -0.139 -2.288", "H 0.466 2.973 -1.542", "H 1.908 1.605 -2.089", "H -0.740 -0.411 -1.652"]}, "run_times": ["search by a learned potential (OrbMol-v2) plus a model of solvation (31 atoms): 919 s on 32 vCPUs (AMD EPYC).", "convergence of saddles, with the descents to their ends, by B3LYP-D4 in C-PCM water, in PySCF, 7 runs (31 atoms): 336 to 2,174 s each on 16 vCPUs (AMD EPYC, Intel Xeon).", "relaxation of the lowest candidates by B3LYP-D4 in C-PCM water, in PySCF, 5 runs (31 atoms): 119 to 741 s each on 16 vCPUs (AMD EPYC, Intel Xeon).", "vibrations by B3LYP-D4 in C-PCM water, in PySCF, 7 runs (31 atoms): 639 to 1,170 s each on 32 vCPUs (AMD EPYC, Intel Xeon).", "def2-TZVPD single points in PySCF, in four functionals in SMD water, and in ωB97M-V also in C-PCM and a vacuum, 10 runs (31 atoms): 652 to 925 s each on 8 vCPUs (AMD EPYC, Intel Xeon).", "search by a learned potential (OrbMol-v2) plus a model of solvation, 4 runs (13 to 18 atoms): 109 to 213 s each on 16 vCPUs (AMD EPYC).", "relaxation of the lowest candidates by B3LYP-D4 in C-PCM water, in PySCF (18 atoms): 395 s on 8 vCPUs (AMD EPYC).", "vibrations by B3LYP-D4 in C-PCM water, in PySCF, 2 runs (14 to 18 atoms): 130 to 315 s each on 16 vCPUs (AMD EPYC).", "relaxation of the lowest candidates by B3LYP-D4 in C-PCM water, in PySCF, 5 runs (2 to 14 atoms): 12 to 327 s each on 4 vCPUs (AMD EPYC).", "vibrations by B3LYP-D4 in C-PCM water, in PySCF, 4 runs (2 to 13 atoms): 7 to 180 s each on 4 vCPUs (AMD EPYC).", "def2-TZVPD single points in PySCF, in four functionals in SMD water, and in ωB97M-V also in C-PCM and a vacuum, 6 runs (2 to 18 atoms): 11 to 286 s each on 4 vCPUs (AMD EPYC).", "search by a learned potential (OrbMol-v2) plus a model of solvation, 2 runs (2 to 6 atoms): 11 to 18 s each on 4 vCPUs (AMD EPYC)."]}